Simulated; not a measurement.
{"fragment": "SiH3", "formula": "SiH3", "covered_by": "(Cp)*, 3 in the cell, or 1.9 a nm²", "abbreviations": {"Cp": "cyclopentadienyl, C5H5"}, "face": "CoSi(100)", "about": "Part of a network of reactions for the thermal atomic layer deposition of CoSi on itself. The slab was cut from the crystal at rev-vdW-DF2's lattice (a = 4.419 Å), and is 7.5 Å thick, with its lowest 50% of atoms held and Co and Si outermost. In rev-vdW-DF2 it had the lowest surface energy, by only 1 to 3%, of 29 endings of 6 low-index faces that aren't polar, each in its smallest cell, at chemical potentials midway between those of the film's equilibria with its two neighbouring solids. In rev-vdW-DF2's tests of this slab with Cl, CO and an adatom, a finer k-mesh than the energies' moved an energy of adsorption by up to 0.008 eV (0.5%), a wider cell (where the site was the same) by 0.005 eV (0.3%), and more held layers by 0.01 eV (0.7%), where the percentages are of those energies' mean size. The clean slab has no moment in rev-vdW-DF2, but r²SCAN+rVV10 has a magnetic state that is 20 meV an atom lower, which isn't used.", "method": "Plane-wave PAW DFT in our DFT code. rev-vdW-DF2 made the structures and vibrations, from starts that learned potentials proposed, and r²SCAN+rVV10, optB88-vdW and RPBE are single points on those structures. optB88-vdW is close kin to rev-vdW-DF2, so their agreement shows little. RPBE has no dispersion, so it binds large fragments too weakly, to the slab and to each other. A star marks what is adsorbed. Energies are electronic, with no zero-point energy unless they say so. PET-MAD ran with D3 dispersion. The slab is Co64Si64, with its lowest 64 atoms held, in a cell of 1.56 nm² by 22.5 Å, with a dipole correction. Its k-mesh is 2×2 shifted for structures and 2×2 shifted for energies, which are extrapolated from a Gaussian smearing of 0.2 eV. Each energy had a search for lower electronic states. rev-vdW-DF2's also tested for a magnet, and the other methods have spin only where it found one. In a bond or a structure the slab's atoms are marked (s) and the layer's (l), and z is from the slab's highest atom under the layer alone. Atoms count as bonded within 1.22 times the sum of their covalent radii plus 0.1 Å, and hollows of different stacking aren't told apart. Wavenumbers are with the slab held still, so by the reduced mass the stretch of a bond to one of its atoms is too low, by up to about half where that atom is much the lighter. The layer is held still too, so the stretch of a heavy atom's bond to one of its light atoms can be several times too low. The layer's copies are spectators, and whatever the equation names is added to them. Every structure has that same count, which stay whole on the slab but are arranged anew, and its energy is taken against the layer alone, as its own search arranged it, which needn't be the lowest way. What is added can squeeze the spectators into the rest of a small cell, which can cost more than on a wide face at this coverage. Only a metal atom that is added, bare or in a complex, may bond to spectators, and not if one of its ligands is their like. Any other bond to one counts as another species, and so as another step. Whether such a layer would form, or last at a process's temperature, isn't tested here.", "the_layer_alone_in_rev-vdW-DF2": {"copies_by_their_bonds": {"C to 1 Co (×2); C to 1 Si": 3}}, "known_errors": ["Against 9 binding energies of H, O and small molecules on Ru, Rh and Ir, derived from measurements, the mean absolute error was 0.33 eV (29% of the mean size) in rev-vdW-DF2, 0.49 (43%) in r²SCAN+rVV10, 0.33 (29%) in optB88-vdW and 0.29 (25%) in RPBE. In rev-vdW-DF2, all of them were too strong. RPBE's error is mostly that of NH₃ and two alkanes, which it binds too weakly or not at all. In rev-vdW-DF2, 7 differences between them of over 0.2 eV (0.61 on average) were 25% off, and 100% had the right sign. So rev-vdW-DF2 missed our pass mark (0.2 eV and 25%, with differences under 50% off and 85% right in sign). Trends between faces are barely tested. No measured case had a halogen, a precursor or a large ligand, or was on Mo or a compound.", "That check is of clean faces. Among spectators only two values were checked, water's binding among O on Ru and CO's barrier to burning among O on Rh (with 0.44 of a layer, against the measured 0.5), and the mean absolute error was 0.18 eV (20% of the mean size) in rev-vdW-DF2, 0.33 (37%) in r²SCAN+rVV10, 0.18 (21%) in optB88-vdW and 0.27 (30%) in RPBE. These are too few for a pass.", "A lower arrangement may exist. A fragment that is no step's reactant has seldom had such a start.", "Of 161 random states and tops on covered faces, a search twice as long from another seed found one lower by over 0.1 eV for 29 (18%), by 1.12 eV at most, and only a higher one for 25. It found one for 1 of the 2 that had none.", "In 14 random cases with no spin in the narrower cells, VASP's r²SCAN+rVV10 gave the saddles' heights over their two ends within 0.008 eV of this program's on average (1.0% of their mean size), and 0.04 eV at worst."], "search": "The learned potential PET-MAD relaxed 72 starts, and then 32 changes to the lowest. Some were set aside, as it bonded to a spectator (7 starts); it broke up (1 start). Another learned potential relaxed the lowest again. DFT relaxed 4 of the proposed structures.", "reaction": "SiH4(g) → SiH3* + 0.5 H2(g)", "its_energy_eV": {"covered": {"rev-vdW-DF2": -1.29, "r²SCAN+rVV10": -1.5, "optB88-vdW": -1.13, "RPBE": -0.67, "range": "0.83 eV, 72% of their mean size (0.37 eV without RPBE)", "signs": "agree"}, "clean": {"rev-vdW-DF2": -1.21, "r²SCAN+rVV10": -1.45, "optB88-vdW": -1.03, "RPBE": -0.65}}, "rise_from_the_clean_face_eV": {"rev-vdW-DF2": -0.08, "r²SCAN+rVV10": -0.05, "optB88-vdW": -0.1, "RPBE": -0.02, "range": "0.08 eV, of values near zero (0.05 eV without RPBE)", "signs": "too near zero to tell"}, "in_rev-vdW-DF2": {"bonded": "Si to 2 Co and 2 Si; H to 1 Co", "bonded_on_the_clean_face": "Si to 2 Co and 2 Si; H to 1 Co", "bonds_to_the_slab_Å": {"Si1–Co(s)": [2.27, 2.36], "Si1–Si(s)": [2.69, 2.85], "H3–Co(s)": [1.58]}, "own_bonds_Å": {"Si1–H2": 1.51, "Si1–H3": 1.75, "Si1–H4": 1.51}, "bader_charge_e": 0.03, "bader_charges_e": {"Si1": 1.75, "H2": -0.65, "H3": -0.43, "H4": -0.64}, "work_function_eV": {"the_layer_alone": 4.33, "with_it": 4.36}, "wavenumbers_cm-1": "132 176 314 417 509 601 617 937 940 1637 2019 2059", "to_the_nearest_spectators_Å": ["Si1–H(l) 3.34", "Si1–H(l) 3.89", "H4–H(l) 4.96"], "structure_Å": "Si1 0.00 0.00 1.38; H2 -1.13 0.12 2.37; H3 0.34 -1.71 1.52; H4 1.20 0.53 2.13; Co(s) -0.36 0.74 -0.83; Si(s) 1.80 -0.19 -0.82; Si(s) -2.01 -0.84 -0.21; Co(s) 0.23 -1.74 -0.06; H(l) -0.87 3.15 2.04; H(l) 3.50 -1.37 2.38; H(l) 5.41 3.15 2.03"}, "notes": ["Some of the clean face's values are from a cell of another width."], "run_times": ["a search for a fragment's layers with the learned potential PET-MAD (228 atoms): 5,561 s on 16 vCPUs (AMD EPYC).", "anneals by molecular dynamics, and relaxations with a learned potential, and not DFT (158 atoms): 165 s on one shared H100.", "relaxations with a learned potential, and not DFT, 2 runs (158 to 162 atoms): 2 to 3 s each on one shared H100.", "rev-vdW-DF2 relaxation of a slab in our DFT code, 8 runs (158 to 162 atoms): 130 to 361 s each on 16 vCPUs (AMD EPYC, Intel Xeon).", "rev-vdW-DF2 single point on a slab in our DFT code, with a search for lower electronic states, 4 runs (158 to 162 atoms): 40 to 3,862 s each on 16 vCPUs (AMD EPYC, Intel Xeon).", "a search for a fragment's poses with the learned potential PET-MAD (132 atoms): 204 s on 16 vCPUs (AMD EPYC).", "a search for a fragment's poses among spectators with the learned potential PET-MAD (162 atoms): 617 s on 16 vCPUs (AMD EPYC).", "r²SCAN+rVV10 single point on a slab in our DFT code, with a search for lower electronic states, 2 runs (158 to 162 atoms): 244 to 393 s each on 16 vCPUs (AMD EPYC).", "optB88-vdW single point on a slab in our DFT code, with a search for lower electronic states, 2 runs (158 to 162 atoms): 48 to 90 s each on 16 vCPUs (AMD EPYC, Intel Xeon).", "RPBE single point on a slab in our DFT code, with a search for lower electronic states, 2 runs (158 to 162 atoms): 31 to 52 s each on 16 vCPUs (AMD EPYC, Intel Xeon).", "rev-vdW-DF2 force constants of an adsorbate by finite differences in our DFT code (162 atoms): 996 s on 16 vCPUs (Intel Xeon)."]}